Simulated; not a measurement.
{"formula": "RhPt2Al2", "space_group": "Cmmm", "property": "relaxed structure and formation energy", "method": {"name": "r²SCAN", "program": "our DFT code", "known_error": "On alloys and other crystals with few anions or none in our tests, it missed measured formation enthalpies by 0.05 eV per atom and volumes by 1.5% on average. Its competing phases and elements may have used any of our builds. Put on one zero, their energies agreed within 0.13 meV per atom in nine of ten, but about one magnetic run in fifty ended in another state."}, "notes": ["A learned potential took the relaxation's first steps, and DFT finished it. No distortion of lower symmetry was looked for, except any that an order of spins or orbitals brings, so the crystal may be unstable against one.", "The values with spin–orbit coupling rest on a further run, with no atom moved. All the others leave it out. In our tests on six compounds, our DFT code and VASP differed by 0.01 eV per atom on average in the coupling's effect on the formation energy.", "The hull is built from a list of measured and predicted phases of these elements, in the same method. Most of those were relaxed by a learned potential and then loosely by DFT, which in a few left the potential's cell as it was.", "In our tests the cohesive energies of 22 transition metals missed by 0.4 eV per atom on average, and a compound carries its elements' errors in proportion.", "The states at the Fermi level are averaged over about 0.1 eV.", "The formation energy is relative to fcc Rh, fcc Pt and fcc Al.", "Our list of phases has no other structure of this formula, so none was compared."], "caution": "Some of these results are doubtful; see the notes after them.", "structure": {"cell": {"a": 2.913, "b": 16.774, "c": 2.955}, "sites": [["Rh", "2a", 0, 0, 0], ["Pt", "4i", 0, 0.1787, 0], ["Al", "4j", 0, 0.4084, 0.5]], "relaxed_in": "r²SCAN", "before_relaxation": {"source": "a calculated one from the Alexandria database", "space_group": "Cmmm", "cell": {"a": 2.928, "b": 17.013, "c": 2.965}, "sites": [["Rh", "2a", 0, 0, 0], ["Pt", "4i", 0, 0.1791, 0], ["Al", "4j", 0, 0.4088, 0.5]]}}, "values": {"formation_energy_eV_per_atom": -0.967, "energy_above_hull_meV_per_atom": 43, "cohesive_energy_eV_per_atom": 5.76, "band_gap_eV": 0.0, "states_at_fermi_level_per_eV_per_atom": 0.21, "unenhanced_sommerfeld_coefficient_mJ_per_K2_per_mol_of_atoms": 0.5, "density_g_per_cm3": 12.58, "volume_Å3_per_atom": 14.44, "magnetic_order": "none", "formation_energy_with_spin_orbit_eV_per_atom": -0.939, "band_gap_with_spin_orbit_eV": 0.0, "states_at_fermi_level_with_spin_orbit_per_eV_per_atom": 0.23, "dimensions_of_bonding": 3, "is_polar": false, "nearest_neighbours_Å": {"Pt–Al": 2.54, "Rh–Al": 2.58}, "neighbours": {"Rh": "8 Al at 2.58 Å, 4 Rh (2 at 2.91 and 2 at 2.96 Å) and 2 Pt at 3.00 Å", "Pt": "4 Al at 2.54 Å, 6 Pt (2 at 2.80, 2 at 2.91 and 2 at 2.96 Å) and 1 Rh at 3.00 Å", "Al": "4 Pt at 2.54 Å, 4 Rh at 2.58 Å and 4 Al (2 at 2.91 and 2 at 2.96 Å)"}, "lowest_mixture_of_other_formulas": [{"formula": "Pt2Al", "space_group": "Pmma", "share_of_atoms": 0.6, "formation_energy_eV_per_atom": -0.906, "structure_is_from": "the Materials Project"}, {"formula": "RhAl", "space_group": "Pm-3m", "share_of_atoms": 0.4, "formation_energy_eV_per_atom": -1.167, "structure_is_from": "the Materials Project"}], "energy_above_that_mixture_meV_per_atom": 43}, "notes_on_the_results": {"notes": ["In a separate calculation of its elastic constants at 0 K, a strain lowered the structure's energy, so it came out mechanically unstable. These values are for it undistorted.", "No lower state came from starting with parallel spins."]}, "run_times": {"relaxation_and_ground_state": ["The learned potential PET-MAD, first guess at the structure, which DFT may not use (5 atoms): 9 s on 4 vCPUs (AMD EPYC).", "Our DFT code, r²SCAN single point, 5 runs (5 atoms): from 6 s (480 k-points, light settings) to 37 s (1,512 k-points) on 4 vCPUs, summing to 72 s.", "Our DFT code, r²SCAN relaxation (5 atoms, 640 k-points, 6 steps): 17 s on 4 vCPUs (AMD EPYC).", "Our DFT code, r²SCAN single point with band energies (5 atoms, 630 k-points, bands at 490 k-points): 6 s on 4 vCPUs (AMD EPYC).", "Our DFT code, r²SCAN single point with density of states (5 atoms, 240 k-points, 1,920-point k-mesh for the density of states): 6 s on 4 vCPUs (AMD EPYC).", "Our DFT code, r²SCAN+SOC single point with density of states (5 atoms, 240 k-points, 1,920-point k-mesh for the density of states): 18 s on 16 vCPUs (Intel Xeon).", "Together these used 12 vCPU-minutes."]}}